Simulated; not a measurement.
{"formula": "C14H13BrN2PdS", "space_group": "P-1", "property": "electric field gradients and quadrupole couplings", "method": {"name": "r²SCAN+rVV10", "program": "dft", "known_error": "In our tests on 74 crystals, 83 quadrupole couplings of various elements lay typically 10% from the measured ones, and within 25% four times in five, though small ones can be far off."}, "notes": ["The gradients are for atoms at rest. Vzz is the tensor's principal value of largest size. A coupling is the size of eQVzz/h, for the isotope's tabulated quadrupole moment Q (Stone, IAEA, INDC(NDS)-0833, 2021). A site's number counts its element's sites in the structure's order.", "Our tests had no ²H, and no ¹⁴N in a molecule. Where water or a CH₃, NH₃ or NH₄ group turns, a measured coupling is an average, and can be far smaller."], "caution": "The crystal's structure or ground state is in some doubt; see the notes after the results.", "structure": {"cell": {"a": 7.158, "b": 8.888, "c": 11.253, "alpha": 106.02, "beta": 93.71, "gamma": 98.32}, "sites": [["N", "2i", 0.2197, 0.0805, 0.0251], ["N", "2i", 0.2613, 0.9414, 0.9885], ["H", "2i", 0.0407, 0.169, 0.564], ["H", "2i", 0.0981, 0.3718, 0.5719], ["H", "2i", 0.1081, 0.4338, 0.378], ["H", "2i", 0.0658, 0.4769, 0.8729], ["H", "2i", 0.1427, 0.3555, 0.1529], ["H", "2i", 0.2227, 0.9803, 0.3993], ["H", "2i", 0.2153, 0.3864, 0.9566], ["H", "2i", 0.2799, 0.2616, 0.5912], ["H", "2i", 0.2399, 0.0817, 0.8061], ["H", "2i", 0.2461, 0.3757, 0.7994], ["H", "2i", 0.2953, 0.9608, 0.5873], ["H", "2i", 0.3759, 0.6912, 0.5226], ["H", "2i", 0.419, 0.5459, 0.6797], ["Pd", "2i", 0.2895, 0.8174, 0.1087], ["C", "2i", 0.1428, 0.2566, 0.5394], ["C", "2i", 0.1375, 0.3163, 0.3329], ["C", "2i", 0.1593, 0.211, 0.4028], ["C", "2i", 0.1547, 0.2728, 0.2068], ["C", "2i", 0.2012, 0.0602, 0.344], ["C", "2i", 0.1953, 0.122, 0.1492], ["C", "2i", 0.2192, 0.0126, 0.2185], ["C", "2i", 0.2073, 0.4489, 0.8859], ["C", "2i", 0.2777, 0.9646, 0.7767], ["C", "2i", 0.2937, 0.8802, 0.8639], ["C", "2i", 0.3061, 0.8951, 0.6548], ["C", "2i", 0.3438, 0.7283, 0.8281], ["C", "2i", 0.3524, 0.7432, 0.6185], ["C", "2i", 0.3741, 0.6609, 0.7054], ["S", "2i", 0.3847, 0.6275, 0.9415], ["Br", "2i", 0.3336, 0.6865, 0.27]], "relaxed_in": "r²SCAN+rVV10", "starting_structure": "a measured one from the Crystallography Open Database"}, "values": {"sites": {"N1": {"Vzz_1e21_V_per_m2": -11.0, "asymmetry": 0.13, "isotope": "14N", "quadrupole_coupling_size_MHz": 5.42, "highest_NQR_line_MHz": 4.24}, "N2": {"Vzz_1e21_V_per_m2": -3.79, "asymmetry": 0.66, "isotope": "14N", "quadrupole_coupling_size_MHz": 1.87, "highest_NQR_line_MHz": 1.72}, "H1": {"Vzz_1e21_V_per_m2": 2.78, "asymmetry": 0.03, "isotope": "2H", "quadrupole_coupling_size_MHz": 0.192, "highest_NQR_line_MHz": 0.146}, "H2": {"Vzz_1e21_V_per_m2": 2.83, "asymmetry": 0.04, "isotope": "2H", "quadrupole_coupling_size_MHz": 0.195, "highest_NQR_line_MHz": 0.148}, "H3": {"Vzz_1e21_V_per_m2": 2.9, "asymmetry": 0.07, "isotope": "2H", "quadrupole_coupling_size_MHz": 0.2, "highest_NQR_line_MHz": 0.154}, "H4": {"Vzz_1e21_V_per_m2": 2.81, "asymmetry": 0.03, "isotope": "2H", "quadrupole_coupling_size_MHz": 0.194, "highest_NQR_line_MHz": 0.147}, "H5": {"Vzz_1e21_V_per_m2": 2.91, "asymmetry": 0.05, "isotope": "2H", "quadrupole_coupling_size_MHz": 0.201, "highest_NQR_line_MHz": 0.153}, "H6": {"Vzz_1e21_V_per_m2": 2.87, "asymmetry": 0.05, "isotope": "2H", "quadrupole_coupling_size_MHz": 0.199, "highest_NQR_line_MHz": 0.152}, "H7": {"Vzz_1e21_V_per_m2": 2.77, "asymmetry": 0.04, "isotope": "2H", "quadrupole_coupling_size_MHz": 0.191, "highest_NQR_line_MHz": 0.145}, "H8": {"Vzz_1e21_V_per_m2": 2.67, "asymmetry": 0.03, "isotope": "2H", "quadrupole_coupling_size_MHz": 0.185, "highest_NQR_line_MHz": 0.14}, "H9": {"Vzz_1e21_V_per_m2": 2.89, "asymmetry": 0.05, "isotope": "2H", "quadrupole_coupling_size_MHz": 0.2, "highest_NQR_line_MHz": 0.153}, "H10": {"Vzz_1e21_V_per_m2": 2.79, "asymmetry": 0.04, "isotope": "2H", "quadrupole_coupling_size_MHz": 0.193, "highest_NQR_line_MHz": 0.147}, "H11": {"Vzz_1e21_V_per_m2": 2.91, "asymmetry": 0.06, "isotope": "2H", "quadrupole_coupling_size_MHz": 0.201, "highest_NQR_line_MHz": 0.154}, "H12": {"Vzz_1e21_V_per_m2": 2.84, "asymmetry": 0.05, "isotope": "2H", "quadrupole_coupling_size_MHz": 0.196, "highest_NQR_line_MHz": 0.15}, "H13": {"Vzz_1e21_V_per_m2": 2.83, "asymmetry": 0.07, "isotope": "2H", "quadrupole_coupling_size_MHz": 0.196, "highest_NQR_line_MHz": 0.15}, "Pd": {"Vzz_1e21_V_per_m2": null}, "C1": {"Vzz_1e21_V_per_m2": 0.6, "asymmetry": 0.34}, "C2": {"Vzz_1e21_V_per_m2": 2.38, "asymmetry": 0.17}, "C3": {"Vzz_1e21_V_per_m2": 3.57, "asymmetry": 0.24}, "C4": {"Vzz_1e21_V_per_m2": 3.3, "asymmetry": 0.21}, "C5": {"Vzz_1e21_V_per_m2": 2.5, "asymmetry": 0.24}, "C6": {"Vzz_1e21_V_per_m2": -2.23, "asymmetry": 0.22}, "C7": {"Vzz_1e21_V_per_m2": 3.53, "asymmetry": 0.45}, "C8": {"Vzz_1e21_V_per_m2": 3.11, "asymmetry": 0.04}, "C9": {"Vzz_1e21_V_per_m2": 2.91, "asymmetry": 0.32}, "C10": {"Vzz_1e21_V_per_m2": -2.44, "asymmetry": 0.07}, "C11": {"Vzz_1e21_V_per_m2": 3.08, "asymmetry": 0.08}, "C12": {"Vzz_1e21_V_per_m2": -2.43, "asymmetry": 0.28}, "C13": {"Vzz_1e21_V_per_m2": 3.25, "asymmetry": 0.04}, "C14": {"Vzz_1e21_V_per_m2": 2.85, "asymmetry": 0.2}, "S": {"Vzz_1e21_V_per_m2": -21.2, "asymmetry": 0.69, "isotope": "33S", "quadrupole_coupling_size_MHz": 35.6, "highest_NQR_line_MHz": 19.2}, "Br": {"Vzz_1e21_V_per_m2": 31.5, "asymmetry": 0.35, "Vzz_axis": "towards a neighbouring Pd", "isotope": "79Br", "quadrupole_coupling_size_MHz": 235, "highest_NQR_line_MHz": 120}}}, "ground_state": {"method": "r²SCAN+rVV10", "program": "dft", "energy_above_hull_meV_per_atom": 255, "magnetic_order": "none"}, "notes_on_the_results": {"notes": ["In 10²¹ V/m², Vzz comes out as −5.32 (asymmetry 0.70) at Pd. That isn't given as a value, since it's what is left of large parts that cancel, on which our codes have disagreed.", "By Löwdin's projections, Br's p orbital along the axis of Vzz holds 1.66 electrons, and the two across it 1.94 each on average. These counts move charge from anions to cations, so they compare only between sites with like neighbours, and to about 0.03 electron. In our tests such counts followed large changes of a gradient, but not always those of about 10%.", "The remaining notes are on the crystal's structure and ground state.", "In our tests on crystals of molecules, so narrow a gap in r²SCAN+rVV10 was typically 25 to 40% narrower than HSE06's."]}, "run_times": {"this_property": ["r²SCAN+rVV10 single point with electric field gradients (64 atoms, 72 k-points): 32 s on 16 vCPUs (Intel Xeon).", "r²SCAN+rVV10 single point (64 atoms, 72 k-points): 40 s on 16 vCPUs (AMD EPYC).", "Together these used 19 vCPU-minutes."]}}